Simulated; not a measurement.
{"formula": "YScW2N6", "space_group": "C2/c", "property": "large polarons", "method": {"name": "r²SCAN, by Fröhlich's model and Feynman's solution of it, from the band masses, the Born charges and the vibrations at Γ", "program": "dft", "known_error": "In our tests on six simple semiconductors and halides, the electrons' coupling lay within 20% of the value that follows from measurements in five (listed by Devreese, arXiv:cond-mat/0004497) and was half of it in CuCl (whose measured phonon we took from memory), and holes, edges of d or f bands and compounds of Pb, Bi or Po weren't tested."}, "notes": ["Spin–orbit coupling is left out. Where an edge is made of the levels of W, other than s levels, it can change that carrier's mass severalfold, and the other values change with the mass.", "Masses are in electron masses, at the polar phonons' energy from each band edge, and α is the Fröhlich coupling. The model leaves out short-range forces, which can trap a carrier whatever its α.", "Here k is in the reciprocal vectors of the cell that is given.", "The remaining notes are on the crystal's structure and ground state.", "The gap in r²SCAN is typically 20 to 30% too narrow, by our tests."], "caution": "Some of these results are doubtful; see the notes after them.", "values": {"electron_frohlich_coupling": 1.39, "electron_polaron_binding_meV": 101, "electron_polaron_mass_m_e": 1.8, "hole_frohlich_coupling": 1.24, "hole_polaron_binding_meV": 90, "hole_polaron_mass_m_e": 1.4, "mean_longitudinal_polar_phonon_meV": 72}, "structure": {"cell": {"a": 11.277, "b": 9.448, "c": 6.204, "beta": 114.81}, "sites": [["Y", "4e", 0, 0.0959, 0.25], ["Sc", "4e", 0, 0.7289, 0.25], ["W", "8f", 0.2064, 0.4146, 0.187], ["N", "8f", 0.1131, 0.1084, 0.6708], ["N", "8f", 0.1223, 0.2504, 0.1483], ["N", "8f", 0.145, 0.462, 0.8657]], "relaxed_in": "r²SCAN", "starting_structure": "a calculated one from the Alexandria database"}, "ground_state": {"method": "r²SCAN", "program": "dft", "energy_above_hull_meV_per_atom": 35, "magnetic_order": "none"}, "notes_on_the_results": {"notes": ["ε∞ is 6.68 and ε₀ is 15.6, and 1/ε∞ − 1/ε₀, as a mean over directions, is 0.0854. The longitudinal polar modes that screen most lie between 30 and 122 meV. One mean stands for them only roughly.", "Electrons, at a point near k = (0, 0.67, 0): the conductivity mass is 1.4, and α uses ⟨√m⟩² = 1.3. Summed over the polar modes, α is 1.39, and with a mean phonon of 71 meV the length √(ħ/2mω) is 6.5 Å. The polaron is bound by 101 meV, and its mass is 1.8. At 0.22 Å⁻¹ from this edge the band is still within 0.03 eV of it, where even the heaviest fitted mass would put it 0.11 eV away. So the band is flatter along that way than the model takes it to be, or has another valley there, and these carriers' values are rough.", "Holes, at a point near k = (0, 0.33, 0): the conductivity mass is 1.1, and α uses ⟨√m⟩² = 1.0. Summed over the polar modes, α is 1.24, and with a mean phonon of 72 meV the length √(ħ/2mω) is 7.3 Å. The polaron is bound by 90.2 meV, and its mass is 1.4.", "Each band within 0.12 eV of an edge is calculated out to 0.4 Å⁻¹ from it, and interpolated smoothly between the calculated directions. The conductivity mass is from the carriers' mean squared speed in those bands, by Boltzmann's weights. Their kT is set to two fifths of the phonons' energy, so that a parabolic band's current would be carried at that energy.", "For the coupling and the range of masses, a band is taken as a parabola in each direction, which understates α and the polaron's mass where it flattens further out. Where it doesn't reach the phonons' energy, the parabola is fitted where it comes nearest to that, and is rough. In the coupling, a split-off band counts by its Boltzmann factor at 300 K, or is left out if it's over 0.04 eV away and flat in some direction. A polaron's mass is the conductivity mass times the factor that Feynman's whole solution gives for the ellipsoid that best fits its band."]}, "run_times": {"this_property": ["r²SCAN DFPT Γ-point phonons, permittivity and Born charges with their ground state (20 atoms, 60 k-points, further k-points of its own for the field's response): 78 s on 16 vCPUs (Intel Xeon).", "r²SCAN single point with band energies, 2 runs (20 atoms, 32 k-points, bands at 197 k-points): 26 to 31 s each on 16 vCPUs (Intel Xeon).", "r²SCAN single point with band energies, 3 runs (20 atoms, 32 k-points): from 9 s to 13 s (both of those: bands at 1 k-point) on 4 vCPUs (Intel Xeon), summing to 34 s.", "Together these used 38 vCPU-minutes."]}}